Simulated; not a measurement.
{"formula": "Ta2NbRh3", "space_group": "Pmma", "property": "plasma frequency and Fermi velocity", "method": {"name": "r²SCAN", "program": "The DFT code and BoltzTraP2 26.3.1", "known_error": "In our tests on 28 metals, its plasma frequencies missed the measured ones by 13% in the median and were mostly too high, most of all in the magnets Fe and FeSn, at 1.7 and 2.6 times the measured."}, "notes": ["BoltzTraP2 interpolated the bands from 495 irreducible k-points. The sums over the Fermi surface are at 300 K, without spin–orbit coupling. The plasma frequency is Drude's, unscreened. All electrons are taken to have one mean free path λ, which isn't calculated. Correlations that make electrons heavier are left out."], "values": {"plasma_frequency_eV": 5.12, "rms_fermi_velocity_1e5_m_per_s": 4.53, "resistivity_times_mean_free_path_1e-16_ohm_m2": 8.98, "lowest_plasma_frequency_eV": 3.97, "highest_plasma_frequency_eV": 5.94, "resistivity_times_mean_free_path_along_best_axis_1e-16_ohm_m2": 6.72, "resistivity_times_mean_free_path_along_worst_axis_1e-16_ohm_m2": 13.5}, "structure": {"cell": {"a": 13.697, "b": 2.846, "c": 4.815}, "sites": [["Ta", "4i", 0.0864, 0, 0.1789], ["Nb", "2e", 0.25, 0, 0.5589], ["Rh", "2f", 0.25, 0.5, 0.0438], ["Rh", "4j", 0.0807, 0.5, 0.6814]], "relaxed_in": "r²SCAN", "starting_structure": "a calculated one, made by putting other elements into a structure from the Materials Project or the Crystallography Open Database and relaxing it with the learned potential PET-OMat"}, "ground_state": {"method": "r²SCAN", "program": "dft", "energy_above_hull_meV_per_atom": 37, "magnetic_order": "none"}, "notes_on_the_results": {"notes": ["The plasma frequency is 5.94 eV along b, 5.26 along c and 3.97 along a, with a root mean square of 5.12. On their own k-mesh, these sums have 0.77 states per eV and atom at the Fermi level.", "The resistivity times λ is 6.72 × 10⁻¹⁶ Ω m² along b, 9.01 along c and 13.5 along a, with a harmonic mean of 8.98."]}, "run_times": {"this_property": ["r²SCAN single point with band energies, 5 runs (12 atoms, 224 k-points): from 12 s (bands at 90 k-points) to 29 s (bands at 320 k-points) on 16 vCPUs (AMD EPYC), summing to 1.7 min.", "BoltzTraP2, band interpolation and Boltzmann transport, 3 runs (12 atoms, 16 bands): from 5 s (90 irreducible k-points) to 6 s (495 irreducible k-points) on 4 vCPUs (AMD EPYC), summing to 16 s.", "Together these used 28 vCPU-minutes."]}}